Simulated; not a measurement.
{"formula": "Cs5RbAu6", "space_group": "Immm", "property": "Bader charges", "method": {"name": "r²SCAN, with Bader's analysis of the density", "program": "our DFT code", "known_error": "In our tests on over 100 crystals, our DFT code's and VASP's mean charges of an element differed by 0.01 e in the median, and by about 0.3 e at most, in perchlorates, where our DFT code's match a calculation with all the electrons."}, "notes": ["A Bader charge is not an oxidation state: in a salt it's usually smaller, and in an alloy it also counts how the atoms share the space.", "Our own script averages the atoms' charges, and gives any maximum of the density on a bond between two like atoms of a non-metal or metalloid to those atoms.", "The values leave out spin–orbit coupling.", "The remaining notes are on the crystal's structure and ground state.", "In an intermetallic compound, boride, carbide or silicide of a transition metal, the gap in r²SCAN can be too wide as well as too narrow."], "values": {"mean_charges_e": {"Cs": 0.77, "Rb": 0.79, "Au": -0.77}, "mean_basin_volumes_Å3": {"Cs": 35.8, "Rb": 27.9, "Au": 42.2}}, "structure": {"cell": {"a": 6.013, "b": 8.482, "c": 18.026}, "sites": [["Cs", "2a", 0, 0, 0], ["Cs", "4i", 0, 0, 0.3306], ["Cs", "4j", 0.5, 0, 0.165], ["Rb", "2d", 0.5, 0, 0.5], ["Au", "4h", 0, 0.2381, 0.5], ["Au", "8l", 0, 0.256, 0.1634]], "relaxed_in": "r²SCAN", "starting_structure": "a calculated one from the Alexandria database"}, "ground_state": {"method": "r²SCAN", "program": "our DFT code", "energy_above_hull_meV_per_atom": 11, "magnetic_order": "none"}, "run_times": {"this_property": ["Our DFT code, r²SCAN single point with Bader charges (12 atoms, 72 k-points): 22 s on 4 vCPUs (Intel Xeon)."]}}